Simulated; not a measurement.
{"formula": "KPdPS4", "space_group": "P4_2/mnm", "property": "lattice thermal conductivity", "of": {"temperature_K": 600}, "method": {"name": "the phonons' Boltzmann equation with three-phonon, four-phonon and isotope scattering, and wave-like tunnelling between branches, on forces from r²SCAN+rVV10", "program": "The DFT code, phono3py 4.13 and FourPhonon 1.3, with our own scripts for the force constants", "known_error": "In our tests near 300 K, some in PBEsol, crystals that were too anharmonic for this method or had imaginary modes came out at 0.3 to 4 times the measured value."}, "notes": ["The crystal is taken as perfectly ordered, and any mixing of its elements on one kind of site, as in a solid solution, would usually lower the conductivity, and greatly if their masses differ widely.", "An element's sites are numbered in the order in which the structure lists them.", "Wavevectors q are in the reciprocal axes of the conventional cell.", "The remaining notes are on the crystal's structure and ground state.", "A real form can lie above another if it is made at high pressure or temperature. DFT can also misrank two forms, as r²SCAN puts rutile above anatase, and hcp Co above bcc.", "The gap in r²SCAN+rVV10 is typically 20 to 30% too narrow, by our tests."], "caution": "Some of these results are doubtful; see the notes after them.", "structure": {"cell": {"a": 8.573, "c": 10.378}, "sites": [["K", "4d", 0, 0.5, 0.25], ["Pd", "2a", 0, 0, 0], ["Pd", "2b", 0, 0, 0.5], ["P", "4f", 0.2492, 0.2492, 0], ["S", "8i", 0.2288, 0.4873, 0], ["S", "8j", 0.1426, 0.1426, 0.1524]], "relaxed_in": "r²SCAN+rVV10", "starting_structure": "a calculated one from the Materials Project"}, "values": {"conductivity_W_per_m_K": null}, "ground_state": {"method": "r²SCAN+rVV10", "program": "dft", "energy_above_hull_meV_per_atom": 8, "magnetic_order": "none"}, "notes_on_the_results": {"notes": ["The conductivity isn't settled, since at 600 K the calculated widths of its phonons are on average 13.8% of their frequencies, and we trust this perturbation theory only up to 8%. Without four-phonon scattering, whose calculated rates are unsure once they are so high, the mean width would be 8.5%. The fitted force constants give no imaginary phonon.", "The solution itself came to 0.67 W/(m K), as a mean over directions. That and the figures below may be far off, and count as no values. In our tests, crystals that were too anharmonic mostly came out at 0.4 to 0.9 times their measured conductivities, but CuI at 4 times. The force constants were fitted to the forces in 50 randomly displaced supercells, with Born charges found by perturbation theory with r²SCAN.", "By direction, the solution came to 0.87 W/(m K) in the plane of a and b, and 0.27 along c.", "The heat capacity is 1.46 MJ/(m³ K). In displacements as large as classical thermal motion's, the cubic forces are 24% of the harmonic ones. The strongest bonds set that figure, which says little of a loosely held atom. Over all the modes, most of which carry little heat, the phonons' widths are on average 13.8% of their frequencies, and would be 8.5% without four-phonon scattering. Four-phonon collisions make 29% of the scattering of those that carry the heat.", "Half of the heat is carried by phonons below 80 cm⁻¹, and nine tenths below 237, in a spectrum that reaches 608 and whose widest gap runs from 422 to 541. Half is carried by free paths of over 2.4 nm, in modes that hold 3.0% of the heat capacity. Half is carried by phonons that are faster than 2.8 km/s, and half by those that live longer than 0.78 ps. These medians follow whichever modes still carry the heat, so more scattering can raise them. Those figures are of the mean over directions. In the worst one, half of the heat is carried by modes that hold 0.17% of the heat capacity, and the carriers' velocities have a median component that way of 1.1 km/s, and their lifetimes a median of 2.7 ps. In the best, those are 2.3%, 2.4 km/s and 0.75 ps.", "By frequency, in steps of 50 cm⁻¹ from zero, the shares of the heat are 32, 21, 14, 0, 26 and 5%, with 2% above 300. By branch, counted from the lowest at each wavevector, the first 6 carry 8, 5, 8, 3, 5 and 2%, and the other 78 together 70%.", "These are the 8 modes with the largest shares of the heat on this mesh of 245 wavevectors, each with its number of equivalent wavevectors, its frequency, speed and lifetime, and their joint share: branch 3 at q = (0, 0, 1/5), ×2, 18 cm⁻¹, 2.7 km/s, 11 ps, 2.1%; branch 3 at q = (2/7, 1/7, 2/5), ×16, 33 cm⁻¹, 3.5 km/s, 1.4 ps, 1.9%; branch 10 at q = (3/7, 2/7, 1/5), ×16, 58 cm⁻¹, 4.9 km/s, 0.64 ps, 1.7%; branch 46 at q = (3/7, 2/7, 2/5), ×16, 222 cm⁻¹, 3.8 km/s, 1.0 ps, 1.6%; branch 1 at q = (1/7, 0, 0), ×4, 7 cm⁻¹, 1.3 km/s, 21 ps, 1.6%; branch 5 at q = (2/7, 1/7, 1/5), ×16, 36 cm⁻¹, 3.5 km/s, 1.1 ps, 1.6%; branch 45 at q = (3/7, 1/7, 1/5), ×16, 221 cm⁻¹, 3.7 km/s, 0.99 ps, 1.5%; branch 9 at q = (3/7, 1/7, 2/5), ×16, 57 cm⁻¹, 4.4 km/s, 0.69 ps, 1.5%. The modes nearest Γ also stand for the longer waves that the mesh misses, so their shares, and those of the lowest frequencies, depend on the mesh. The four-phonon rates are sampled at random, so the lifetime and share of a mode that is scattered mostly that way can be far off.", "It would be 29% higher without four-phonon scattering, 1% higher with one isotope of each element, and 1% lower by relaxation times, which treat every collision as resisting the flow. Tunnelling between modes gives 47% of it, or 0.31 W/(m K), which is left out of the shares of the heat above. Our own correction for the longest sound waves, which phono3py's mesh samples poorly, gives 2% of the conductivity. In grains of 100 nm, whose walls scatter every phonon, it is 0.66 W/(m K), or 99% as much. That includes 0.31 W/(m K) of tunnelling, which was calculated again with the walls' scattering added to the modes' widths. Of the heat in those grains, tunnelling aside, half is carried below 81 cm⁻¹ and nine tenths below 237, and the lowest three branches carry 19%. With tunnelling, the conductivity within such a grain is 0.86 W/(m K) along a, 0.86 along b and 0.25 along c. Tunnelling isn't calculated again for the mean values without four-phonon scattering and with one isotope of each element, but is held at 0.31 W/(m K).", "By the fitted force constants, the lowest optical mode at Γ is 30 cm⁻¹, moving the atoms mostly perpendicular to c, with 45% of its kinetic energy on S (24% on S1 and 21% on S2), 41% on Pd (21% on Pd2 and 20% on Pd1) and 12% on P; and the lowest mode of the waves that double the cell, at Z, is 17 cm⁻¹, moving the atoms mostly perpendicular to c, with 40% of its kinetic energy on S (21% on S1 and 20% on S2), 33% on Pd (17% on Pd1 and 16% on Pd2) and 17% on K. Under 40 cm⁻¹ the fit can be off by tens of cm⁻¹, and can hide a weak instability. A mode can be low because its atoms are heavy, so these shares needn't show which atom is held most loosely.", "At 600 K its phonons are strongly damped. Heat then also shifts their frequencies, which is left out, and can change the value by a third or more.", "A separate calculation of its harmonic spectrum, by frozen waves, found no imaginary mode at its own wavevectors.", "The remaining notes are on the crystal's structure and ground state.", "The crystal lies 8 meV per atom above another structure of this formula, one from OQMD in space group I4/mcm."]}, "run_times": {"this_property": ["Drawing of randomly displaced supercells: 2 s on 4 vCPUs (AMD EPYC).", "r²SCAN+rVV10 single point, 54 runs: from 14 s (84 atoms, 4 k-points) to 90 s (140 atoms, 2×2×2 k-mesh) on 16 vCPUs, summing to 25 min.", "r²SCAN DFPT permittivity and Born charges with their ground state (28 atoms, 36 k-points, further k-points of its own for the field's response): 46 s on 16 vCPUs (AMD EPYC).", "phono3py and FourPhonon, phonon Boltzmann transport with three-phonon scattering and randomly sampled four-phonon processes, after a fit of force constants to given forces (28 atoms, 245 three-phonon q-points): 4.0 min on 16 vCPUs (AMD EPYC).", "Together these used 8.0 vCPU-hours."]}}